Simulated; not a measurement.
{"material": "amorphous Si₆₇La₁₉Al₁₄ oxide", "nominal_atomic_percent": {"Al": 4.94, "La": 6.7, "O": 64.73, "Si": 23.63}, "how_its_cells_were_made": "The learned potential PET-MAD-S 1.6 cooled 6 melts of about 102 atoms (starting temperature 3900 to 4100 K) at 86 to 91 K/ps, with its pressure corrected to DFT's, to 45% of their starting temperature, and then to 300 K in a few ps. VASP, in r²SCAN+rVV10 without spin, then relaxed each glass's atoms and volume at 0 K. Springs kept the hot anions from pairing. So fast a quench leaves more disorder than a real glass has, and the composition may really crystallise or unmix.", "cells": 6, "density": {"method": "The volume that VASP's r²SCAN+rVV10 gave after the learned potential's quench.", "known_error": "It was 4% from the measured density (root mean square) in 45 oxide glasses and dense films.", "g_per_cm3": 3.21}, "thermal_conductivity": {"method": "Calculated by the harmonic theory of Allen and Feldman, in r²SCAN+rVV10 without spin, by our plane-wave PAW DFT code. That relaxed each cell's atoms again at its volume, to 0.003 eV/Å, and found its force constants by perturbation theory, at 500 eV and Γ. They were interpolated to 4×4×4 wavevectors, with the long-ranged forces of the Born charges. A mode's diffusivity sums its couplings to the others by the heat flux, and we gave that sum's delta function a Gaussian's standard deviation of 1.3 to 1.4 meV, which is four spacings of the lower half of the modes. The modes have Bose–Einstein statistics, and the structure is frozen at every temperature. Anharmonicity, the long free paths of sound waves, any electrons' heat and a film's interfaces are left out.", "known_error": "It usually reads low, and it failed its check on films. For about 55 bulk oxide glasses at room temperature, it gave a median 0.8 of the measured value, and 0.65 to 1.1 for eight in ten. About a quarter of those were measured as diffusivities, which we multiplied by our own heat capacities. For 19 oxide and nitride films the median was 0.8 too, but that range was 0.5 to 1.6, and it predicted the changes between one laboratory's films no better than assuming none. In–Zn and In–Ga–Zn oxides read 0.45 to 0.75, and no oxide of Hf or Zr could be checked. Other temperatures are nearly unchecked, and the cold values can be much lower still, as Si₃N₄'s was at 100 K.", "numerical_tests": "In tests on three to fourteen oxide cells each, other k-points, a higher cutoff or HSE06 moved the value at 300 K by under 2%. Twice the atoms moved Al₂O₃'s by 2%, and SiO₂'s by −1 ± 8%. VASP's force constants, with our own sum, agreed within 3% in two cells.", "cautions": ["Some of these results are doubtful; see the notes after them."], "at_300_k_w_per_m_k": 0.737, "its_standard_error_over_the_cells": 0.01, "by_cell_at_300_k_w_per_m_k": {"1": 0.742, "2": 0.716, "3": 0.724, "4": 0.732, "5": 0.785, "6": 0.726}, "thermal_diffusivity_at_300_k_mm2_per_s": 0.401, "by_temperature_w_per_m_k": {"100 K": 0.372, "150 K": 0.511, "200 K": 0.61, "250 K": 0.683, "300 K": 0.737, "400 K": 0.812, "500 K": 0.859, "600 K": 0.89}, "notes_on_the_results": {"cautions": ["In cell 5, some interpolated modes away from Γ are imaginary, and are left out."]}}, "minimum_thermal_conductivity": {"method": "Cahill and Pohl's formula, for comparison, with the speeds of sound from Voigt's averages of VASP's r²SCAN+rVV10 elastic constants. For those a learned potential proposed how the ions follow a strain.", "known_error": "For about 75 oxides and nitrides, the value at 300 K was a median 1.0 times the measured one, and 0.7 to 1.6 for eight in ten. Such cells' Young's moduli average about a fifth under the measured ones, so the speeds are probably a tenth low.", "longitudinal_and_transverse_speeds_km_per_s": [5.24, 2.97], "at_300_k_w_per_m_k": 0.94, "at_high_temperature_w_per_m_k": 1.1}, "thermodynamics": {"method": "Our harmonic sums over the same r²SCAN+rVV10 modes of our DFT code, at constant volume.", "known_error": "They weren't checked against measurements. They leave out anharmonicity, expansion, the glass transition and the configurational entropy.", "heat_capacity_j_per_g_k": {"100 K": 0.226, "150 K": 0.339, "200 K": 0.432, "250 K": 0.509, "300 K": 0.572, "400 K": 0.666, "500 K": 0.728, "600 K": 0.77}, "vibrational_entropy_at_300_k_j_per_k_and_mole_of_atoms": 16.4, "zero_point_energy_mev_per_atom": 93.6}, "vibrations": {"method": "Our sums over the same harmonic r²SCAN+rVV10 modes and Allen–Feldman diffusivities of our DFT code, with the cells pooled. A participation ratio is 1 where all atoms share a mode's energy equally.", "known_error": "They weren't checked against measurements. In four cells of various glasses, VASP's wavenumbers agreed within about 5 cm⁻¹ (root mean square). So small a cell describes the lowest band poorly, and overstates a localised mode's participation ratio.", "columns": ["per cent of the modes", "their mean diffusivity in mm²/s", "per cent of the conductivity at 300 K", "their mean participation ratio at Γ", "per cent of the infrared intensity at Γ, by the Born charges of every cell"], "by_wavenumber_per_cm": {"0 to 100": [8.2, 0.656, 20.8, 0.23, 0.6], "100 to 200": [14.1, 0.495, 26.2, 0.4, 2.7], "200 to 300": [12.5, 0.414, 17.9, 0.44, 2.7], "300 to 400": [12.4, 0.366, 14.1, 0.44, 5.7], "400 to 500": [12.0, 0.325, 10.6, 0.44, 11.1], "500 to 600": [6.3, 0.255, 3.7, 0.36, 4.6], "600 to 700": [5.5, 0.234, 2.3, 0.29, 4.2], "700 to 800": [6.1, 0.197, 1.8, 0.25, 5.6], "800 to 900": [3.8, 0.096, 0.4, 0.12, 8.2], "900 to 1000": [6.2, 0.123, 0.7, 0.14, 20.3], "1000 to 1100": [8.0, 0.214, 1.1, 0.2, 23.9], "1100 to 1200": [4.5, 0.24, 0.5, 0.14, 9.0], "1200 to 1300": [0.5, 0.129, 0.0, 0.04, 1.3]}}, "dielectric_response": {"method": "Perturbation theory in r²SCAN+rVV10 by our DFT code, on a shifted 2×2×2 mesh, with the ions' part from the harmonic modes at Γ. One soft mode can dominate that part in a cell, so these are medians over every cell.", "known_error": "These weren't themselves checked against measurements. In 356 oxide cells both constants were a median 2% above those of a method in VASP, whose static constant erred by about 25% against measured oxides. That one was 1.6 to 1.8 times too high for five of nine films with much La or Zr, and only 0.4 to 0.6 of the four highest measured constants, those of Nb₂O₅, SrTa₂O₆, LaLuO₃ and a bismuth borate.", "electronic_dielectric_constant": 2.6, "static_dielectric_constant": 7.23, "mean_born_charges_e": {"Al": 2.74, "La": 3.82, "O": -1.78, "Si": 3.23}}, "run_times": ["r²SCAN+rVV10 relaxation, perturbation theory with a field and Allen–Feldman sums in our DFT code, 6 runs (102 atoms): 447 to 560 s each on 16 vCPUs (AMD EPYC)."]}